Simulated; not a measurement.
{"material": "amorphous SiO₂/largely crystalline HfO₂ with an oxide layer of 75% Ce and 25% Sc", "family": "dipole layers between amorphous silica and largely crystalline hafnia", "design": {"dopant": "Ce", "codopant": "Sc", "share": 25}, "added_cations_1e14_per_cm2": {"Ce": 5.44, "Sc": 1.81}, "method": "Learned potentials made this structure. NEP89 quenched the two films, and PET-MAD relaxed them, and then, with every mass set to 25 u, melted the middle of the stack at 5000 K, held it at 3200 K for 4.5 ps, cooled it to 1400 K in 9 ps and then to 100 K, and relaxed it. r²SCAN at 500 eV (PAW, Γ point, dipole correction) then relaxed it for up to 12 steps, towards 0.12 eV/Å. Atoms tagged 0 stayed where the potentials put them, and those tagged 2 moved as one body. The undoped stacks' and crystalline oxides' values were calculated beforehand in the DFT code, with the same PAW files. A threshold shift is the vacuum step of a blank, which is the same stack with a layer of HfO₂, less this stack's.", "check_against_measurements": "This method missed its check: for six elements, differences between mean shifts were 0.32 V off, where 0.25 was allowed and predicting no change gives 0.44. That supports a large change's direction, and not its size. The other quantities are unchecked. No measured shift was compared for Ce. Measured with Sc alone, in other stacks: −0.05 V for a whole film of its oxide, with fixed charge taken out (Adachi et al., ECS Transactions 11(4), 157, 2007).", "limits": "There is no silicon channel, gate metal or fixed charge, and the layer was put at the interface by hand. The potentials have no explicit long-range electrostatics. PET-MAD's energies favour large dipoles more than r²SCAN's do, so it probably exaggerates differences between layers. The slab's free faces can set its gap. The melt's height is fixed by an assumed volume for each oxide, which the added thickness mostly repeats.", "note": "This is one small glass. Its step scatters from glass to glass by 0.6 to 1.2 V, depending on the layer, so only the mean of many is a prediction. A state's shares are as the DFT code divides it among the atoms, and another division would give other shares.", "zero_of_the_shifts": "The blank only adds HfO₂ to HfO₂, which should shift nothing, yet its vacuum step lies 0.26 ± 0.05 V from that of the stack with no layer, for an unknown cause. So the zero of these shifts is unsure by about that much, and those from the blank were mostly more negative than the measured ones.", "threshold_shift_of_all_cells_V": {"mean": -0.376, "standard_error": 0.057, "cells": 125, "mean_from_the_stack_with_no_layer": -0.111}, "r2SCAN": {"vacuum_step_hafnia_less_silica_eV": -0.098, "slab_gap_eV": 1.898, "highest_filled_state_shares": {"O": 0.95, "Si": 0.0, "Hf": 0.04, "Ce": 0.0, "Sc": 0.0}, "lowest_empty_state_shares": {"O": 0.04, "Si": 0.0, "Hf": 0.0, "Ce": 0.96, "Sc": 0.0}, "threshold_shift_V": -1.422, "largest_force_left_eV_per_angstrom": 0.4, "dopants": {"Ce": {"effective_coordination_number": 4.92, "oxygen_bond_angstrom": 2.212, "share_of_its_oxygens_on_Si": 0.24, "share_of_its_oxygens_on_Hf": 0.6}, "Sc": {"effective_coordination_number": 5.72, "oxygen_bond_angstrom": 2.111, "share_of_its_oxygens_on_Si": 0.15, "share_of_its_oxygens_on_Hf": 0.85}}, "Si_O_Si_bridges": 42, "oxygens_on_one_Si": 11, "O_O_bonds": 0}, "structure_from_the_learned_potentials": {"cell_angstrom": [10.5, 10.5, 29.0], "elements": "O Si O Si O O O Si O O Si Si O O Si Si O Si O Si O O O O O O Si O O Si Si O Si O O O O O O O O O Si O Si Si Si Si O O O O O O O O Si Si O O O O Si Si O O Si O O O O Si O O Hf O Hf O O O O O O O Hf Hf O Hf O O O O O O O O O O O Hf O Hf O O O Hf Hf O Hf O Hf O O O O Hf O O O O O Hf Hf Hf O Hf O Hf O O O O O Hf Hf O Hf Hf Hf O Hf O Hf O O O Ce O Ce O O O Ce O O O O O Sc Ce O O Sc O O Ce Ce", "tags": "10011010111001110001011000111001110010000001100101111000100010110011111012112111111111122212211122222221211122212221212122211111222121122221112211111111111111111111111", "positions_angstrom": [[3.739, 1.37, 11.074], [8.084, 5.656, 6.524], [2.458, 1.23, 7.72], [2.728, 0.114, 11.168], [3.969, 5.8, 9.749], [4.621, 7.228, 5.429], [2.437, 3.401, 9.758], [8.967, 0.831, 7.108], [3.908, 7.281, 12.124], [8.262, 4.502, 15.753], [3.433, 4.502, 10.553], [7.81, 8.662, 6.726], [7.625, 8.585, 8.359], [8.415, 6.355, 10.777], [2.366, 6.727, 11.996], [6.574, 9.154, 9.44], [8.011, 5.58, 8.152], [2.859, 3.557, 5.691], [8.404, 7.239, 6.197], [10.361, 7.188, 16.439], [5.014, 1.647, 7.167], [9.495, 4.837, 12.778], [2.399, 10.166, 12.664], [6.356, 9.006, 6.094], [0.539, 3.223, 7.889], [4.599, 8.04, 7.892], [5.117, 2.193, 11.026], [9.617, 4.235, 9.994], [10.281, 4.834, 18.204], [5.016, 5.669, 5.843], [3.93, 6.607, 8.319], [7.234, 10.116, 10.567], [1.219, 7.396, 9.126], [2.451, 5.077, 11.747], [9.648, 1.973, 6.16], [4.716, 5.544, 7.421], [1.418, 0.651, 10.281], [10.43, 6.488, 8.876], [6.643, 5.344, 5.759], [5.637, 10.237, 8.682], [2.336, 6.854, 8.076], [2.965, 3.714, 7.303], [6.07, 1.26, 8.314], [7.961, 10.336, 12.98], [4.643, 8.497, 11.366], [10.417, 3.417, 6.37], [4.815, 8.59, 6.363], [9.487, 0.11, 12.384], [9.85, 0.458, 8.403], [9.868, 9.781, 10.978], [5.093, 2.546, 16.55], [0.134, 8.528, 15.573], [1.648, 7.227, 10.658], [3.967, 4.629, 5.096], [7.546, 1.38, 7.667], [0.984, 8.976, 8.968], [6.666, 10.485, 12.05], [3.644, 0.997, 6.578], [3.87, 9.921, 6.148], [9.304, 4.615, 6.139], [4.679, 3.74, 11.251], [1.226, 3.705, 5.388], [9.114, 5.639, 9.405], [8.429, 5.922, 12.344], [8.76, 9.914, 6.321], [3.258, 1.998, 5.331], [0.188, 10.229, 9.627], [5.752, 8.014, 10.263], [5.865, 2.208, 9.592], [8.246, 9.967, 16.36], [3.533, 9.348, 10.516], [2.073, 2.758, 8.255], [5.097, 0.367, 15.394], [3.317, 9.128, 22.082], [1.606, 9.066, 14.176], [8.707, 7.743, 19.96], [1.564, 8.014, 22.368], [6.64, 7.764, 18.3], [0.622, 7.307, 17.915], [5.084, 4.996, 16.328], [1.587, 3.272, 16.382], [1.568, 5.192, 20.001], [5.071, 2.515, 20.088], [1.65, 0.228, 15.576], [3.3, 1.131, 19.81], [3.329, 6.236, 19.797], [2.856, 8.228, 15.51], [10.315, 0.1, 23.47], [8.564, 4.198, 23.896], [5.063, 4.198, 23.904], [3.242, 4.931, 18.124], [8.566, 1.392, 23.845], [1.567, 9.452, 23.894], [5.027, 7.746, 20.288], [8.593, 5.21, 20.1], [1.571, 7.781, 20.212], [10.314, 9.128, 22.081], [8.563, 9.45, 23.896], [5.064, 6.641, 23.847], [3.316, 5.348, 23.472], [10.312, 1.351, 21.886], [3.317, 0.097, 23.473], [1.562, 6.642, 23.839], [8.542, 2.426, 20.282], [1.561, 1.394, 23.843], [10.24, 1.008, 19.754], [10.33, 6.277, 19.711], [6.936, 5.005, 18.152], [6.815, 0.098, 23.473], [3.317, 3.878, 22.082], [8.563, 2.762, 22.37], [3.412, 7.636, 18.259], [6.811, 3.879, 22.083], [3.316, 1.351, 21.89], [5.065, 9.449, 23.9], [1.484, 3.66, 18.468], [6.809, 6.602, 21.891], [3.335, 10.202, 18.112], [6.812, 9.13, 22.08], [1.57, 2.483, 20.232], [10.314, 6.6, 21.886], [8.563, 8.013, 22.37], [6.813, 5.347, 23.474], [1.656, 8.998, 18.578], [8.808, 7.295, 16.937], [8.287, 9.065, 18.197], [8.462, 10.451, 19.735], [5.001, 9.001, 18.698], [1.567, 4.2, 23.896], [3.316, 6.601, 21.889], [5.068, 1.392, 23.849], [10.287, 2.304, 18.286], [8.566, 6.639, 23.84], [5.17, 3.864, 18.163], [6.889, 6.325, 19.763], [10.316, 3.876, 22.081], [5.065, 8.011, 22.371], [1.566, 2.762, 22.369], [10.316, 5.348, 23.469], [10.367, 9.929, 18.067], [6.756, 1.181, 19.767], [5.004, 10.446, 20.113], [5.064, 2.761, 22.373], [6.813, 1.353, 21.889], [5.404, 7.447, 15.834], [5.102, 5.236, 19.853], [7.002, 6.159, 15.896], [6.501, 10.316, 18.114], [3.315, 1.393, 16.147], [5.441, 9.476, 12.394], [7.469, 6.511, 13.412], [0.944, 3.088, 13.476], [0.289, 3.332, 11.623], [6.123, 1.531, 12.109], [1.554, 10.461, 19.976], [0.422, 5.911, 15.649], [9.107, 1.845, 15.498], [9.552, 1.651, 11.913], [8.614, 3.729, 18.673], [6.853, 1.193, 16.098], [6.996, 2.429, 18.174], [1.546, 7.23, 13.25], [10.064, 0.121, 15.835], [10.366, 10.174, 13.656], [3.185, 2.346, 18.235], [10.277, 3.798, 15.274], [3.52, 6.443, 16.163]]}, "structure_after_r2SCAN": {"cell_angstrom": [10.5, 10.5, 29.0], "elements": "O Si O Si O O O Si O O Si Si O O Si Si O Si O Si O O O O O O Si O O Si Si O Si O O O O O O O O O Si O Si Si Si Si O O O O O O O O Si Si O O O O Si Si O O Si O O O O Si O O Hf O Hf O O O O O O O Hf Hf O Hf O O O O O O O O O O O Hf O Hf O O O Hf Hf O Hf O Hf O O O O Hf O O O O O Hf Hf Hf O Hf O Hf O O O O O Hf Hf O Hf Hf Hf O Hf O Hf O O O Ce O Ce O O O Ce O O O O O Sc Ce O O Sc O O Ce Ce", "tags": "10011010111001110001011000111001110010000001100101111000100010110011111012112111111111122212211122222221211122212221212122211111222121122221112211111111111111111111111", "positions_angstrom": [[3.782, 1.346, 10.876], [8.084, 5.656, 6.524], [2.458, 1.23, 7.72], [2.758, 0.125, 11.104], [3.956, 5.779, 9.731], [4.621, 7.228, 5.429], [2.424, 3.413, 9.751], [8.967, 0.831, 7.108], [4.018, 7.204, 12.004], [8.165, 4.576, 15.704], [3.419, 4.501, 10.559], [7.81, 8.662, 6.726], [7.625, 8.585, 8.359], [8.406, 6.413, 10.708], [2.45, 6.74, 11.996], [6.589, 9.17, 9.434], [8.011, 5.58, 8.152], [2.859, 3.557, 5.691], [8.404, 7.239, 6.197], [10.181, 7.318, 16.034], [5.014, 1.647, 7.167], [9.448, 4.864, 12.674], [2.486, 10.294, 12.63], [6.356, 9.006, 6.094], [0.539, 3.223, 7.889], [4.599, 8.04, 7.892], [5.126, 2.205, 10.978], [9.538, 4.226, 9.914], [10.185, 4.982, 17.764], [5.016, 5.669, 5.843], [3.93, 6.607, 8.319], [7.22, 10.16, 10.545], [1.22, 7.395, 9.147], [2.475, 5.089, 11.765], [9.648, 1.973, 6.16], [4.716, 5.544, 7.421], [1.416, 0.643, 10.256], [10.43, 6.488, 8.876], [6.643, 5.344, 5.759], [5.637, 10.237, 8.682], [2.336, 6.854, 8.076], [2.965, 3.714, 7.303], [6.07, 1.26, 8.314], [7.949, 10.372, 12.927], [4.674, 8.494, 11.326], [10.417, 3.417, 6.37], [4.815, 8.59, 6.363], [9.409, 0.204, 12.204], [9.85, 0.458, 8.403], [9.824, 9.746, 10.9], [4.956, 2.822, 15.938], [-0.184, 8.636, 15.091], [1.615, 7.225, 10.704], [3.967, 4.629, 5.096], [7.546, 1.38, 7.667], [0.984, 8.976, 8.968], [6.64, 10.508, 12.026], [3.644, 0.997, 6.578], [3.87, 9.921, 6.148], [9.304, 4.615, 6.139], [4.656, 3.728, 11.253], [1.226, 3.705, 5.388], [9.102, 5.659, 9.383], [8.404, 5.972, 12.266], [8.76, 9.914, 6.321], [3.258, 1.998, 5.331], [0.185, 10.226, 9.606], [5.779, 8.016, 10.225], [5.914, 2.244, 9.57], [8.061, 10.087, 15.953], [3.515, 9.305, 10.498], [2.073, 2.758, 8.255], [4.904, 0.472, 15.104], [3.205, 9.336, 21.607], [1.493, 9.28, 14.095], [8.558, 7.949, 19.516], [1.453, 8.222, 21.893], [6.484, 7.916, 17.781], [0.503, 7.452, 17.461], [4.921, 5.251, 15.986], [1.55, 3.472, 15.992], [1.418, 5.38, 19.594], [4.971, 2.706, 19.674], [1.462, 0.417, 15.415], [3.203, 1.303, 19.355], [3.164, 6.448, 19.371], [2.348, 8.579, 15.774], [10.203, 0.309, 22.995], [8.452, 4.407, 23.422], [4.951, 4.406, 23.429], [3.027, 5.173, 17.666], [8.455, 1.601, 23.37], [1.455, 9.661, 23.419], [4.969, 7.938, 19.83], [8.457, 5.426, 19.59], [1.47, 8.002, 19.701], [10.202, 9.337, 21.606], [8.452, 9.659, 23.421], [4.952, 6.849, 23.372], [3.204, 5.556, 22.998], [10.2, 1.559, 21.411], [3.205, 0.306, 22.998], [1.45, 6.851, 23.364], [8.43, 2.646, 19.762], [1.449, 1.602, 23.368], [10.137, 1.205, 19.259], [10.204, 6.473, 19.261], [6.743, 5.192, 17.751], [6.703, 0.307, 22.998], [3.205, 4.087, 21.607], [8.451, 2.971, 21.896], [3.363, 7.808, 17.872], [6.699, 4.088, 21.608], [3.205, 1.56, 21.416], [4.953, 9.658, 23.425], [1.382, 3.867, 18.073], [6.698, 6.81, 21.416], [3.294, 10.438, 17.669], [6.7, 9.338, 21.606], [1.436, 2.66, 19.747], [10.202, 6.809, 21.411], [8.452, 8.222, 21.895], [6.701, 5.556, 23.0], [1.595, 9.176, 17.964], [8.656, 7.398, 16.596], [8.157, 9.247, 17.81], [8.36, 10.656, 19.306], [4.891, 9.213, 18.26], [1.456, 4.409, 23.421], [3.204, 6.81, 21.414], [4.956, 1.6, 23.374], [10.181, 2.441, 17.712], [8.454, 6.848, 23.365], [4.972, 4.007, 17.738], [6.716, 6.523, 19.322], [10.204, 4.085, 21.606], [4.953, 8.22, 21.896], [1.454, 2.971, 21.894], [10.204, 5.557, 22.994], [10.195, 10.05, 17.603], [6.651, 1.388, 19.332], [4.899, 10.637, 19.701], [4.952, 2.97, 21.898], [6.701, 1.562, 21.414], [5.065, 7.633, 15.338], [4.922, 5.417, 19.385], [6.783, 6.364, 15.666], [6.404, 10.506, 17.719], [3.175, 1.68, 15.703], [5.439, 9.481, 12.359], [7.395, 6.542, 13.289], [0.863, 3.031, 13.292], [0.251, 3.308, 11.486], [6.081, 1.549, 12.108], [1.444, 10.662, 19.389], [0.23, 6.041, 15.244], [8.868, 1.962, 15.111], [9.376, 1.684, 11.593], [8.429, 3.97, 18.126], [6.696, 1.351, 15.693], [6.766, 2.623, 17.705], [1.872, 7.325, 13.357], [9.868, 0.296, 15.552], [10.402, 10.459, 13.421], [3.192, 2.611, 17.823], [10.088, 3.915, 15.11], [3.277, 6.665, 15.805]]}, "run_times": ["melt and quench of 2 cells with the learned potential PET-MAD, 64 runs (167 atoms): 2,553 to 7,236 s each on 4 vCPUs (AMD EPYC, Intel Xeon).", "r²SCAN relaxation, 128 runs (167 atoms): 514 to 8,829 s each on 16 vCPUs (AMD EPYC, Intel Xeon).", "HSE06 single point, 4 runs (167 atoms): 463 to 1,348 s each on 16 vCPUs (AMD EPYC, Intel Xeon)."]}